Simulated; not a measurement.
{"formula": "LiAg2PS4", "space_group": "I-42m", "property": "point defect", "of": {"defect": "Cl on S's site"}, "method": {"name": "DD-RSH-CAM supercell at one k-point, with the atoms held where r²SCAN left them after a search in PBEsol, and corrected for its size", "program": "VASP 6.6.1, with our DFT code for the band gap and the permittivities, and pydefect 0.10.1 for the correction", "known_error": "Seventeen donors' levels were 0.19 eV from measured ones on average, but the six deeper than 0.1 eV were 0.4 off and the worst 1.7."}, "notes": ["Charges from +1 to −1 were calculated, in a supercell of 48 atoms whose images lie 10.4 Å apart. There, at one mean-value k-point, away from Γ, VASP relaxed ten defect structures with PBEsol, and then, with r²SCAN, the best at each charge that the defect held. A relaxation stops, often at its first step in the second functional, once it is predicted to gain under 4 meV more in the first or 8 meV in the second, and that gain is counted. One that runs out of steps may have up to 50 meV left. The size correction (after Kumagai and Oba) uses a static permittivity of 8.2 to 8.6 by axis.", "VASP then ran DD-RSH-CAM on four of the defect's structures and on the perfect cell, with the atoms held. Those are the states that were stable in r²SCAN or might become so, and the hybrid hasn't tested any other charge. The valence-band top is the perfect cell's highest level, moved by r²SCAN's step from its k-point to the true top, and the gap of 3.4 eV is DD-RSH-CAM's by our DFT code. DD-RSH-CAM's share of exact exchange falls from 100% at short range to 18% at long range, which is the inverse of the crystal's electronic permittivity, and is half way between at 0.4 Å.", "Only the nearest neighbours are listed, so longer bonds may be left out.", "The remaining notes are on the crystal's structure and ground state.", "r²SCAN puts Cu's and Ag's filled d levels too high, so such a compound's gap is typically 0.6 to 1.1 eV too narrow, and can close."], "caution": "Some of these results are doubtful; see the notes after them.", "structure": {"cell": {"a": 5.605, "c": 10.832}, "sites": [["Li", "2a", 0, 0, 0], ["Ag", "4d", 0, 0.5, 0.25], ["P", "2b", 0, 0, 0.5], ["S", "8i", 0.2147, 0.2147, 0.393]], "relaxed_in": "r²SCAN", "starting_structure": "a calculated one from the Open Quantum Materials Database"}, "values": {"host_band_gap_eV": 3.38, "stable_charges": [1, 0, -1], "transition_levels": [{"charges": "+1/0", "above_valence_band_eV": 1.56, "below_conduction_band_eV": 1.82}, {"charges": "0/-1", "above_valence_band_eV": 1.59, "below_conduction_band_eV": 1.79}]}, "ground_state": {"method": "r²SCAN", "program": "our DFT code", "energy_above_hull_meV_per_atom": 22, "magnetic_order": "none"}, "notes_on_the_results": {"notes": ["As the Fermi level rises through the gap, the defect's charge goes from +1 to 0, then −1. (+1/0) lies 1.56 eV above the valence-band top and 1.82 eV below the conduction-band bottom. (0/−1) lies 1.59 eV above the valence-band top and 1.79 eV below the conduction-band bottom.", "Counting from the valence-band top, the study from r²SCAN's energies, in HSE06's gap of 2.8 eV, has (+1/0) at 1.05 eV; (0/−1) at 1.24 eV. That puts (+1/0) 1.72 eV and (0/−1) 1.52 eV below HSE06's conduction-band bottom.", "At a charge of +1, it has 1 P at 2.16 Å and 1 Li at 2.72 Å, where S had 1 P at 2.06 Å, 2 Ag at 2.53 Å and 1 Li at 2.54 Å (of which 2 Ag are now 3.13 Å away). At a charge of 0, with one unpaired electron and 37% of the atoms' spin on one P, it has 1 Li at 2.26 Å and 2 Ag at 2.62 Å, where S had 1 P at 2.06 Å, 2 Ag at 2.53 Å and 1 Li at 2.54 Å (of which 1 P is now 3.07 Å away), and lies 0.8 Å off the site. At a charge of −1, it has 1 Li at 2.21 Å and 2 Ag at 2.61 Å, where S had 1 P at 2.06 Å, 2 Ag at 2.53 Å and 1 Li at 2.54 Å (of which 1 P is now 3.26 Å away), and lies 1.2 Å off the site.", "The charge 0 is stable by only 0.02 eV, which is within this method's error, so it may not be stable at all."]}, "run_times": {"this_property": ["Our DFT code, r²SCAN DFPT permittivity and Born charges with their ground state (8 atoms, 5×5×5 k-mesh, further k-points of its own for the field's response): 13 s on 16 vCPUs (Intel Xeon).", "Our DFT code, RPA@r²SCAN dielectric matrix at one q-point with its ground state (8 atoms, 4 k-points, 710 empty bands, 150 eV screening cutoff): 8 s on 16 vCPUs (Intel Xeon).", "Our DFT code, DD-RSH-CAM single point (8 atoms, 75 k-points): 25 s on 16 vCPUs (Intel Xeon).", "Our DFT code, DD-RSH-CAM's screened stand-in single point with band energies (8 atoms, 75 k-points, bands at 3 k-points): 30 s on 16 vCPUs (AMD EPYC).", "Our DFT code, r²SCAN single point (8 atoms, 75 k-points): 4 s on 4 vCPUs (AMD EPYC).", "Our DFT code, HSE06 single point with band energies (8 atoms, 75 k-points, bands at 3 k-points): 31 s on 16 vCPUs (AMD EPYC).", "Our DFT code, r²SCAN single point with band energies (8 atoms, 5×5×5 k-mesh, bands at 4 k-points): 5 s on 4 vCPUs (AMD EPYC).", "Our DFT code, r²SCAN DFPT Γ-point phonons, permittivity and Born charges with their ground state (8 atoms, 5×5×5 k-mesh, further k-points of its own for the field's response): 17 s on 16 vCPUs (AMD EPYC).", "pydefect, finite-size charge corrections, 14 runs: 1 to 3 s each on 4 vCPUs (AMD EPYC), summing to 33 s.", "Its runs, timed or not, include those on the perfect crystal, and the semilocal search for the defect's structures."]}}